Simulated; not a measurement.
{"material": "PtBi2", "space_group": "P31m (157)", "method": "Plane-wave PAW DFT in our DFT code, on a perfect, fully ordered crystal, which may really be disordered, or stable only at another pressure or temperature. The main method, r²SCAN, relaxed it at 0 K within its space group, and searched its primitive cell for a lower electronic or magnetic state. Its Fermi surface is in r²SCAN, PBEsol, LAK (the meta-GGA of Lebeda, Aschebrock and Kümmel), HSE06 and r²SCAN with spin–orbit coupling, all from that structure and any moments, with no further search. Spin–orbit coupling is left out unless it's named. The interpolated bands were cut into sheets at a row of energies, for a thermal mean at 295 K, and Chambers's formula was summed over the electrons' semiclassical orbits on them, without magnetic breakdown. Except in any section on phonons, the scattering isn't calculated. Every state is assumed to have either the same mean free path λ or the same relaxation time, whose size then cancels from the weak-field Hall coefficient. In r²SCAN with spin–orbit coupling the sheets are the program's coarser ones, since the run with the usual ones failed. The Hall tensors for assumed scattering in r²SCAN with spin–orbit coupling, at 295 K, and any bands' parts of them, come instead from further runs, in which our own code summed the weak-field limit of Chambers's formula over the sheets' triangles, with no orbits. Those sheets were cut at the usual accuracy.", "definitions": "The Hall tensor R is that of E = (R B) × J, and is negative for electrons. Its mean is a third of its trace. The Hall density is 1/|eR|, from that mean, and counts the carriers only for a single round pocket. ρλ is the resistivity times an equal path, and its mean is that of the mean conductivity. The Hall mobility is the size of the mean R over the mean resistivity, so in an anisotropic metal it mixes directions. It's left out where the anisotropy is extreme, or puts it above the mobility for every choice of axes. The ballistic conductance is per area of the named plane. x lies along a, y in the plane of a and b, and z at right angles to both.", "tests": "Our tests, as shares of a Hall tensor's largest component (or of 0.5e-10 m³/C, if that is more), for assumed scattering: in the main method, finer meshes and sheets moved about 4,000 metals' tensors at 0 K by a median 0.3%, about one in 100 by over 10%, and the worst by 56%. Our own sum over the triangles stands in for the orbits where the usual sheets failed, where ρλ differs over tenfold between directions, or where the tensors at 0 and 295 K lie very far apart. In PBEsol, VASP with BoltzTraP2 repeated 131 cells of up to 8 atoms within a median 2.5% for equal paths and 5% for equal times, though a tenth were over about 20% off, and the worst 73%. The finer settings moved the mean transverse magnetoresistance at 100 T nm by a median 0.3% of itself and up to 20%, where it's over 0.001%. HSE06's k-mesh is twice as coarse as the others', and neither it nor the phonons' meshes were tested.", "lab_check": "Our Hall coefficients missed their lab check, which was fixed beforehand for equal paths. In 15 nonmagnetic compounds at room temperature, two of them silicides and none an aluminide, the main method's differed from the measured ones by a median 59%, with one sign wrong, and 5 of 14 elements' signs were wrong too. For equal times the compounds' differed by 57%, with no sign wrong. With the phonons' own scattering they differed by 39%, with no sign wrong, in the 14 that gave a value. Most of the measurements are of films or were read off figures, and three doubtful ones were left out. Other studies of three of our worst misses, which we looked for only afterwards, differ from those used by up to tenfold and lie nearer to ours, so these figures may overstate our errors up to twofold.", "series": ["The Bi–Pt system: Hall coefficients"], "doubts": ["Dispersion may matter to its structure, and was left out, so any weakly bound layers or chains may lie too far apart."], "with_the_phonons'_scattering": "Its phonons weren't calculated, so its stability is unchecked too.", "Hall_coefficient_at_295_K_for_assumed_scattering_1e-10_m3_C": {"r²SCAN": {"equal_mean_free_paths": {"field along a": 7.46, "field along c": 9.29, "mean": 8.07}, "equal_relaxation_times": {"field along a": 2.94, "field along c": 7.42, "mean": 4.43}}, "PBEsol": {"equal_mean_free_paths": {"field along a": 7.39, "field along c": 7.1, "mean": 7.29}, "equal_relaxation_times": {"field along a": 2.97, "field along c": 5.73, "mean": 3.89}}, "LAK": {"equal_mean_free_paths": {"field along a": 7.17, "field along c": 7.71, "mean": 7.35}, "equal_relaxation_times": {"field along a": 3.13, "field along c": 6.93, "mean": 4.39}}, "HSE06": {"equal_mean_free_paths": {"field along a": 6.95, "field along c": 8.0, "mean": 7.3}, "equal_relaxation_times": {"field along a": 2.51, "field along c": 6.49, "mean": 3.83}}, "r²SCAN with spin–orbit coupling": {"equal_mean_free_paths": {"field along a": 4.26, "field along c": 20.1, "mean": 9.54}, "equal_relaxation_times": {"field along a": -5.57, "field along c": 12.0, "mean": 0.295}}}, "its_mean_for_equal_paths": {"sign": "All 5 methods with a value have it positive, though they share that assumption.", "range_across_methods_1e-10_m3_C": 2.25, "as_percent_of_their_mean_size": 28.0}, "from_that_mean": {"r²SCAN": {"sign": "as of holes", "Hall_density_1e22_per_cm3": 0.774, "Hall_density_per_atom": 0.207, "Hall_mobility_for_each_nm_of_path_cm2_V_s": 2.76}, "PBEsol": {"sign": "as of holes", "Hall_density_1e22_per_cm3": 0.856, "Hall_density_per_atom": 0.229, "Hall_mobility_for_each_nm_of_path_cm2_V_s": 2.47}, "LAK": {"sign": "as of holes", "Hall_density_1e22_per_cm3": 0.85, "Hall_density_per_atom": 0.227, "Hall_mobility_for_each_nm_of_path_cm2_V_s": 2.54}, "HSE06": {"sign": "as of holes", "Hall_density_1e22_per_cm3": 0.855, "Hall_density_per_atom": 0.229, "Hall_mobility_for_each_nm_of_path_cm2_V_s": 2.46}, "r²SCAN with spin–orbit coupling": {"sign": "as of holes", "Hall_density_1e22_per_cm3": 0.655, "Hall_density_per_atom": 0.175, "Hall_mobility_for_each_nm_of_path_cm2_V_s": 2.27}}, "by_band_in_r²SCAN_for_equal_paths": {"about": "The bands near the Fermi level, upwards in energy, but for those with next to no part. Two that a screw axis sticks together on a face of the zone count as one.", "bands": [{"percent_of_the_conductivity": 2.9, "part_of_the_mean_Hall_coefficient_1e-10_m3_C": 1.65}, {"percent_of_the_conductivity": 9.1, "part_of_the_mean_Hall_coefficient_1e-10_m3_C": 3.66}, {"percent_of_the_conductivity": 47.4, "part_of_the_mean_Hall_coefficient_1e-10_m3_C": 11.7}, {"percent_of_the_conductivity": 40.6, "part_of_the_mean_Hall_coefficient_1e-10_m3_C": -8.98}]}, "magnetoresistance": {"about": "The rise of the resistivity in a field, in % and to no finer than 0.001, for equal paths. It depends only on the field times the path. A mean is over fields and currents along x, y and z. These values have no lab check.", "transverse_mean": {"r²SCAN": {"100 T nm": 4.0, "1000 T nm": 81.0}, "PBEsol": {"100 T nm": 4.2, "1000 T nm": 81.0}, "LAK": {"100 T nm": 3.9, "1000 T nm": 80.0}, "HSE06": {"100 T nm": 4.2, "1000 T nm": 82.0}, "r²SCAN with spin–orbit coupling": {"100 T nm": 2.6, "1000 T nm": 60.0}}, "longitudinal_mean": {"r²SCAN": {"100 T nm": 1.7, "1000 T nm": 33.0}, "PBEsol": {"100 T nm": 1.7, "1000 T nm": 34.0}, "LAK": {"100 T nm": 1.6, "1000 T nm": 32.0}, "HSE06": {"100 T nm": 1.7, "1000 T nm": 33.0}, "r²SCAN with spin–orbit coupling": {"100 T nm": 1.3, "1000 T nm": 28.0}}, "in_r²SCAN_at_100_T_nm": {"field along x": {"current along x": 2.0, "current along y": 3.7, "current along z": 1.9}, "field along y": {"current along x": 3.6, "current along y": 1.9, "current along z": 2.0}, "field along z": {"current along x": 6.5, "current along y": 6.5, "current along z": 1.1}}}, "Fermi_surface": {"r²SCAN": {"rho_lambda_1e-16_ohm_m2": {"along a": 31.6, "along c": 25.4, "mean": 29.2}, "mean_speed_1e5_m_s": 6.35, "ballistic_conductance_1e15_S_m2": {"(0001)": 0.271, "(10-10)": 0.232, "(11-20)": 0.238, "(10-11)": 0.266}}, "PBEsol": {"rho_lambda_1e-16_ohm_m2": {"along a": 32.6, "along c": 25.0, "mean": 29.6}, "mean_speed_1e5_m_s": 6.13, "ballistic_conductance_1e15_S_m2": {"(0001)": 0.273, "(10-10)": 0.227, "(11-20)": 0.232, "(10-11)": 0.264}}, "LAK": {"rho_lambda_1e-16_ohm_m2": {"along a": 31.2, "along c": 25.3, "mean": 28.9}, "mean_speed_1e5_m_s": 6.36, "ballistic_conductance_1e15_S_m2": {"(0001)": 0.273, "(10-10)": 0.235, "(11-20)": 0.241, "(10-11)": 0.269}}, "HSE06": {"rho_lambda_1e-16_ohm_m2": {"along a": 32.1, "along c": 25.9, "mean": 29.7}, "mean_speed_1e5_m_s": 7.14, "ballistic_conductance_1e15_S_m2": {"(0001)": 0.265, "(10-10)": 0.228, "(11-20)": 0.234, "(10-11)": 0.262}}, "r²SCAN with spin–orbit coupling": {"rho_lambda_1e-16_ohm_m2": {"along a": 44.4, "along c": 38.0, "mean": 42.1}, "mean_speed_1e5_m_s": 5.29, "ballistic_conductance_1e15_S_m2": {"(0001)": 0.187, "(10-10)": 0.168, "(11-20)": 0.167, "(10-11)": 0.183}}}, "at_0_K": {"Hall_coefficient_1e-10_m3_C": {"r²SCAN": {"equal_mean_free_paths": {"field along a": 9.87, "field along c": 16.1, "mean": 12.0}, "equal_relaxation_times": {"field along a": 3.71, "field along c": 8.4, "mean": 5.28}}, "r²SCAN with spin–orbit coupling": {"equal_mean_free_paths": {"field along a": 2.85, "field along c": 23.2, "mean": 9.63}, "equal_relaxation_times": {"field along a": -6.37, "field along c": 13.6, "mean": 0.281}}}, "largest_change_of_a_component_with_finer_meshes_and_sheets_in_r²SCAN": {"equal_mean_free_paths": {"1e-10_m3_C": 0.24, "percent_of_the_largest_component": 1.5}, "equal_relaxation_times": {"1e-10_m3_C": 0.01, "percent_of_the_largest_component": 0.1}}}, "copper_calculated_likewise": {"Hall_coefficient_at_295_K_1e-10_m3_C": {"with_the_phonons'_scattering": {"r²SCAN": -0.399, "PBEsol": -0.389, "RPBE": -0.477}, "equal_mean_free_paths": {"r²SCAN": -0.357, "PBEsol": -0.358, "LAK": -0.35, "HSE06": -0.375}, "equal_relaxation_times": {"r²SCAN": -0.452, "PBEsol": -0.453, "LAK": -0.444, "HSE06": -0.472}}, "transverse_magnetoresistance_at_100_T_nm_percent": {"r²SCAN": 0.027, "PBEsol": 0.027, "LAK": 0.027, "HSE06": 0.028}}, "structure_in_r²SCAN": {"conventional_cell": {"lengths_A": [6.641, 6.641, 6.3088], "angles_deg": [90.0, 90.0, 120.0]}, "primitive_vectors_A": [[6.641, 0.0, 0.0], [-3.3205, 5.7513, 0.0], [0.0, 0.0, 6.3088]], "fractional_sites": [["Pt", 0.2662, 0.0, 0.0001], ["Pt", 0.0, 0.2662, 0.0001], ["Pt", 0.7338, 0.7338, 0.0001], ["Bi", 0.0, 0.0, 0.3319], ["Bi", 0.3333, 0.6667, 0.2124], ["Bi", 0.6667, 0.3333, 0.2124], ["Bi", 0.6129, 0.0, 0.7345], ["Bi", 0.0, 0.6129, 0.7345], ["Bi", 0.3871, 0.3871, 0.7345]]}, "run_times": ["r²SCAN relaxation of the crystal, with a search for lower electronic states, in our DFT code (9 atoms): 230 s on 32 vCPUs (AMD EPYC).", "r²SCAN Fermi sheets at 295 K, with their orbits in a magnetic field, in our DFT code (9 atoms): 632 s on 16 vCPUs (Intel Xeon).", "r²SCAN Fermi sheets at 0 K, with their orbits in a magnetic field, in our DFT code, 2 runs (9 atoms): 73 to 240 s each on 16 vCPUs (Intel Xeon).", "PBEsol Fermi sheets at 295 K, with their orbits in a magnetic field, in our DFT code (9 atoms): 457 s on 16 vCPUs (AMD EPYC 9755).", "LAK Fermi sheets at 295 K, with their orbits in a magnetic field, in our DFT code (9 atoms): 225 s on 16 vCPUs (Intel Xeon).", "HSE06 Fermi sheets at 295 K, with their orbits in a magnetic field, in our DFT code (9 atoms): 365 s on 16 vCPUs (Intel Xeon).", "r²SCAN with spin–orbit coupling Fermi sheets at 295 K, with their orbits in a magnetic field, in our DFT code, in which at least one calculation stopped for want of memory: 176 s on 16 vCPUs (AMD EPYC).", "r²SCAN with spin–orbit coupling Fermi sheets at 295 K, with their orbits in a magnetic field, in our DFT code (9 atoms): 90 s on 16 vCPUs (AMD EPYC).", "r²SCAN with spin–orbit coupling Fermi sheets at 0 K, with their orbits in a magnetic field, in our DFT code (9 atoms): 137 s on 16 vCPUs (AMD EPYC).", "r²SCAN with spin–orbit coupling Fermi sheets at 295 K, for the sum over their triangles, in our DFT code (9 atoms): 1,996 s on 16 vCPUs (Intel Xeon)."]}